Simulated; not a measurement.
{"formula": "Ni2RuZn", "space_group": "P4/mmm", "property": "Bader charges", "method": {"name": "r²SCAN, with Bader's analysis of the density", "program": "our DFT code", "known_error": "In our tests on over 100 crystals, our DFT code's and VASP's mean charges of an element differed by 0.01 e in the median, and by about 0.3 e at most, in perchlorates, where our DFT code's match a calculation with all the electrons."}, "notes": ["A Bader charge is not an oxidation state: in a salt it's usually smaller, and in an alloy it also counts how the atoms share the space.", "Our own script averages the atoms' charges, and gives any maximum of the density on a bond between two like atoms of a non-metal or metalloid to those atoms.", "Electrons between the atoms, as in an electride, count as an atom's unless the density has a maximum there."], "caution": "The crystal's structure or ground state is in some doubt; see the notes after the results.", "values": {"mean_charges_e": {"Ni": -0.09, "Ru": -0.02, "Zn": 0.21}, "mean_basin_volumes_Å3": {"Ni": 11.2, "Ru": 13.8, "Zn": 11.3}}, "structure": {"cell": {"a": 2.586, "c": 7.098}, "sites": [["Ni", "2g", 0, 0, 0.2523], ["Ru", "1c", 0.5, 0.5, 0], ["Zn", "1d", 0.5, 0.5, 0.5]], "relaxed_in": "r²SCAN", "starting_structure": "a calculated one from the Alexandria database"}, "ground_state": {"method": "r²SCAN", "program": "our DFT code", "energy_above_hull_meV_per_atom": 92, "magnetic_order": "antiferromagnetic", "kind_of_order_is_decided_in_this_method": false}, "notes_on_the_results": {"notes": ["The remaining notes are on the crystal's structure and ground state.", "The magnetic order is undecided, since the lowest states are too close to rank with confidence. DFT often gives a metal weak moments that the real one lacks, so this one's may not be real.", "The ground state leaves out spin–orbit coupling, which is strong on Ru, and can change or remove the moments, and with them the order and any gap."]}, "run_times": {"this_property": ["Our DFT code, r²SCAN single point with Bader charges (8 atoms, 2,166 k-points, spin-polarised): 35 s on 16 vCPUs (Intel Xeon)."]}}